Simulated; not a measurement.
{"formula": "Cs3Pr2PmS6", "space_group": "C2/m", "property": "point defect", "of": {"defect": "Cs on Pr's site"}, "method": {"name": "HSE06 supercell at one k-point, with the atoms held where r²SCAN+rVV10 left them after a search in PBEsol, and corrected for its size", "program": "VASP 6.6.1, with our DFT code for the band gap and the permittivities, and pydefect 0.10.1 for the correction", "known_error": "This sort of defect wasn't checked systematically, but donors' levels deeper than 0.1 eV were 0.3 eV from measured ones on average, and anion vacancies' 0.5 eV; it binds localised holes less deeply than our study in r²SCAN, by up to 2 eV in the widest gaps."}, "notes": ["Charges from 0 to −2 were calculated, in a supercell of 48 atoms whose images lie 11.9 Å apart. There, at one mean-value k-point, away from Γ, VASP relaxed eight defect structures with PBEsol, and then, with r²SCAN+rVV10, the best at each charge that the defect held. A relaxation stops, often at its first step in the second functional, once it is predicted to gain under 4 meV more in the first or 8 meV in the second, and that gain is counted. One that runs out of steps may have up to 50 meV left. The size correction (after Kumagai and Oba) uses a static permittivity of 8.7 to 14.4 by axis.", "VASP then ran HSE06 on three of the defect's structures and on the perfect cell, with the atoms held. Those are the states that were stable in r²SCAN or might become so, and the hybrid hasn't tested any other charge. The valence-band top is the perfect cell's highest level, moved by r²SCAN's step from its k-point to the true top, and the gap of 3.0 eV is HSE06's by our DFT code. The 4f electrons of Pr and Pm are held in the core, so any band edge, level or trapping that they would bring is left out.", "Only the nearest neighbours are listed, so longer bonds may be left out.", "The remaining notes are on the crystal's structure and ground state.", "Pr and Pm are calculated as trivalent, with their 4f electrons held in the core, so those moments and levels are left out. Their PAW files are pslibrary's, regenerated with an added f projector that was set by agreement with VASP.", "The gap in r²SCAN+rVV10 is usually too narrow, but the 4f levels that are left out, above all Pr's and Tb's, can really lie inside a wide gap, and make the real one narrower still."], "caution": "Some of these results are doubtful; see the notes after them.", "structure": {"cell": {"a": 7.309, "b": 12.66, "c": 8.42, "beta": 106.81}, "sites": [["Cs", "2a", 0, 0, 0], ["Cs", "4g", 0, 0.3327, 0], ["Pr", "4h", 0, 0.1667, 0.5], ["Pm", "2d", 0, 0.5, 0.5], ["S", "4i", 0.2336, 0, 0.6893], ["S", "8j", 0.2278, 0.3352, 0.6891]], "relaxed_in": "r²SCAN+rVV10", "starting_structure": "a calculated one from the Alexandria database"}, "values": {"host_band_gap_eV": 3.0, "stable_charges": [0, -1, -2], "further_charges_may_be_stable": true, "transition_levels": [{"charges": "0/-1", "above_valence_band_eV": null, "below_conduction_band_eV": null}, {"charges": "-1/-2", "above_valence_band_eV": 0.72, "below_conduction_band_eV": 2.28}]}, "ground_state": {"method": "r²SCAN+rVV10", "program": "our DFT code", "energy_above_hull_meV_per_atom": 3, "magnetic_order_without_4f_moments": "none"}, "notes_on_the_results": {"notes": ["As the Fermi level rises through the gap, the defect's charge goes from 0 to −1, then −2. (0/−1) isn't settled: at a charge of 0, a further hole may well be held like the one before it, but this method can't show by how much. (−1/−2) lies 0.72 eV above the valence-band top and 2.28 eV below the conduction-band bottom. It isn't known whether the defect can turn positive.", "Counting from the valence-band top, the study from r²SCAN+rVV10's energies, in the same gap, has (0/−1) not settled; (−1/−2) at 1.10 eV. That study's energy at a charge of −1 isn't plain r²SCAN's, whose self-interaction tends to spread a carrier. The trapped hole's energy is taken from its orbital, as calculated in the same structure without that carrier.", "At a charge of −2, it has 6 S at 3.26 Å, where Pr had 6 S at 2.89 Å. At a charge of −1, with one unpaired electron and 60% of the atoms' spin on one S, it has 6 S at 3.16 to 3.28 Å, where Pr had 6 S at 2.89 Å.", "With self-interaction taken out, the study in r²SCAN traps a hole 1.10 eV from the valence-band top, at a charge of −1. Methods can differ by half an eV or more on such a carrier, even on one structure.", "HSE06 often makes so wide a gap too narrow, by a few tenths of an eV or, in the widest, by over 2 eV, so levels may lie further from one edge or both than is given, and one just inside the true gap may be missed."]}, "run_times": {"this_property": ["Our DFT code, r²SCAN single point, 2 runs (12 atoms): 15 s (30 k-points) and 28 s (100 k-points) on 4 vCPUs (Intel Xeon).", "Our DFT code, r²SCAN single point with band energies, 2 runs (12 atoms, 30 k-points): 12 s (bands at 77 k-points) and 14 s (bands at 51 k-points) on 16 vCPUs (Intel Xeon).", "Our DFT code, r²SCAN single point with band energies, 2 runs (12 atoms): 18 s (48 k-points, bands at 4 k-points) and 29 s (30 k-points, bands at 36 k-points) on 4 vCPUs (Intel Xeon).", "Our DFT code, HSE06 single point with band energies (12 atoms, 30 k-points, bands at 5 k-points): 2.4 min on 16 vCPUs (AMD EPYC).", "Our DFT code, r²SCAN DFPT Γ-point phonons, permittivity and Born charges with their ground state (12 atoms, 45 k-points, 288-point k-mesh for the field's response in a reduced basis, 336-point k-mesh for the sum of the electric susceptibility): 4.1 min on 16 vCPUs (AMD EPYC).", "pydefect, finite-size charge corrections, 13 runs: 1 to 3 s each on 4 vCPUs (AMD EPYC), summing to 21 s.", "Its runs, timed or not, include those on the perfect crystal, and the semilocal search for the defect's structures."]}}